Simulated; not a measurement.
{"formula": "KSr4(BO3)3", "space_group": "Ama2", "property": "electric field gradients and quadrupole couplings", "method": {"name": "r²SCAN", "program": "dft", "known_error": "In our tests on 74 crystals, 83 quadrupole couplings of various elements lay typically 10% from the measured ones, and within 25% four times in five, though small ones can be far off."}, "notes": ["The gradients are for atoms at rest. Vzz is the tensor's principal value of largest size. A coupling is the size of eQVzz/h, for the isotope's tabulated quadrupole moment Q (Stone, IAEA, INDC(NDS)-0833, 2021). A site's number counts its element's sites in the structure's order.", "The remaining notes are on the crystal's structure and ground state.", "The gap in r²SCAN is typically 20 to 30% too narrow, by our tests."], "caution": "Some of these results are doubtful; see the notes after them.", "structure": {"cell": {"a": 11.033, "b": 11.971, "c": 6.89}, "sites": [["K", "4b", 0.25, 0.0832, 0.0024], ["Sr", "4a", 0, 0, 0.4566], ["Sr", "4b", 0.25, 0.3544, 0.2362], ["Sr", "8c", 0.0298, 0.2851, 0.6031], ["B", "4a", 0, 0, 0.8867], ["B", "4b", 0.25, 0.1246, 0.43], ["B", "4b", 0.25, 0.3296, 0.8153], ["O", "4a", 0, 0, 0.0858], ["O", "4b", 0.25, 0.0454, 0.5723], ["O", "4b", 0.25, 0.3541, 0.6206], ["O", "8c", 0.0257, 0.4022, 0.2865], ["O", "8c", 0.1419, 0.1659, 0.3501], ["O", "8c", 0.1419, 0.3132, 0.916]], "relaxed_in": "r²SCAN", "starting_structure": "a measured one from the Crystallography Open Database"}, "values": {"sites": {"K": {"Vzz_1e21_V_per_m2": -1.65, "asymmetry": 0.37, "isotope": "39K", "quadrupole_coupling_size_MHz": 2.4, "highest_NQR_line_MHz": 1.23}, "Sr1": {"Vzz_1e21_V_per_m2": 5.49, "asymmetry": 0.78, "isotope": "87Sr", "quadrupole_coupling_size_MHz": 40.5, "highest_NQR_line_MHz": 6.41}, "Sr2": {"Vzz_1e21_V_per_m2": 8.01, "asymmetry": 0.11, "isotope": "87Sr", "quadrupole_coupling_size_MHz": 59.0, "highest_NQR_line_MHz": 9.83}, "Sr3": {"Vzz_1e21_V_per_m2": 4.16, "asymmetry": 0.47, "isotope": "87Sr", "quadrupole_coupling_size_MHz": 30.7, "highest_NQR_line_MHz": 5.02}, "B1": {"Vzz_1e21_V_per_m2": 2.59, "asymmetry": 0.08, "Vzz_axis": "at 90° to its shortest bond (to O)", "isotope": "11B", "quadrupole_coupling_size_MHz": 2.54, "highest_NQR_line_MHz": 1.27}, "B2": {"Vzz_1e21_V_per_m2": 2.58, "asymmetry": 0.23, "Vzz_axis": "at 89° to its shortest bond (to O)", "isotope": "11B", "quadrupole_coupling_size_MHz": 2.53, "highest_NQR_line_MHz": 1.28}, "B3": {"Vzz_1e21_V_per_m2": 2.6, "asymmetry": 0.13, "Vzz_axis": "at 89° to its shortest bond (to O)", "isotope": "11B", "quadrupole_coupling_size_MHz": 2.55, "highest_NQR_line_MHz": 1.28}, "O1": {"Vzz_1e21_V_per_m2": -5.76, "asymmetry": 0.6, "isotope": "17O", "quadrupole_coupling_size_MHz": 3.57, "highest_NQR_line_MHz": 1.01}, "O2": {"Vzz_1e21_V_per_m2": -5.75, "asymmetry": 0.55, "isotope": "17O", "quadrupole_coupling_size_MHz": 3.56, "highest_NQR_line_MHz": 1.02}, "O3": {"Vzz_1e21_V_per_m2": -6.06, "asymmetry": 0.73, "isotope": "17O", "quadrupole_coupling_size_MHz": 3.75, "highest_NQR_line_MHz": 1.04}, "O4": {"Vzz_1e21_V_per_m2": -5.78, "asymmetry": 0.73, "isotope": "17O", "quadrupole_coupling_size_MHz": 3.58, "highest_NQR_line_MHz": 0.989}, "O5": {"Vzz_1e21_V_per_m2": 5.26, "asymmetry": 0.92, "isotope": "17O", "quadrupole_coupling_size_MHz": 3.26, "highest_NQR_line_MHz": 0.873}, "O6": {"Vzz_1e21_V_per_m2": -5.53, "asymmetry": 0.82, "isotope": "17O", "quadrupole_coupling_size_MHz": 3.43, "highest_NQR_line_MHz": 0.934}}}, "ground_state": {"method": "r²SCAN", "program": "dft", "energy_above_hull_meV_per_atom": 0, "magnetic_order": "none"}, "notes_on_the_results": {"notes": ["By Löwdin's projections, B1's p orbital along the axis of Vzz holds 0.59 electrons, and the two across it 0.65 each on average; B2's p orbital along the axis of Vzz holds 0.57 electrons, and the two across it 0.65 each on average; B3's p orbital along the axis of Vzz holds 0.56 electrons, and the two across it 0.65 each on average. These counts move charge from anions to cations, so they compare only between sites with like neighbours, and to about 0.03 electron. In our tests an imbalance of under 0.2 electron followed the gradient poorly.", "Where the asymmetry is near 1, Vzz's sign and axis say little."]}, "run_times": {"this_property": ["r²SCAN single point with electric field gradients (34 atoms, 108 k-points): 21 s on 16 vCPUs (AMD EPYC).", "r²SCAN single point (34 atoms, 108 k-points): 28 s on 16 vCPUs (AMD EPYC).", "Together these used 13 vCPU-minutes."]}}